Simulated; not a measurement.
{"material": "amorphous SiO₂/largely crystalline HfO₂ with an oxide layer of Tm, at 3.6×10¹⁴ cations/cm²", "family": "thinner and thicker dipole layers between amorphous silica and largely crystalline hafnia", "design": {"dopant": "Tm", "codopant": null, "share": 50, "cations": 4}, "added_cations_1e14_per_cm2": {"Tm": 3.63}, "method": "Learned potentials made this structure. NEP89 quenched the two films, and PET-MAD relaxed them, and then, with every mass set to 25 u, melted the middle of the stack at 5000 K, held it at 3200 K for 4.5 ps, cooled it to 1400 K in 9 ps and then to 100 K, and relaxed it. r²SCAN in our DFT code at 500 eV (PAW, Γ point, dipole correction) then relaxed it for up to 12 steps, towards 0.12 eV/Å. Atoms tagged 0 stayed where the potentials put them, and those tagged 2 moved as one body. The undoped stacks' and crystalline oxides' values were calculated beforehand in our DFT code, with the same PAW files. A threshold shift is the vacuum step of a blank, which is the same stack with a layer of HfO₂, less this stack's. The learned potential is poor for open 4f shells, so it melted Lu in place of Tm, and only the DFT relaxation tells the two apart. There Tm is trivalent, with its 4f electrons held in the core, so their levels are left out of the gap. The blank's layer has as many cations as this one. What HSE06 adds to the blank is taken from a blank with eight. No cell was tested for whether bonds still join the silica to the hafnia.", "check_against_measurements": "At this dose the method failed its check. With La, Al and Y, mean shifts from the blank were 0.165 V off, where predicting no shift gives 0.166, though the three came out in the measured order. From the stack with no layer, which wasn't the check's zero, they were 0.05 V off. The measured values were interpolated or scaled from other doses, and the other elements and quantities are unchecked at this one. No measured shift was compared for Tm.", "limits": "There is no silicon channel, gate metal or fixed charge, and the layer was put at the interface by hand. The potentials have no explicit long-range electrostatics. PET-MAD's energies favour large dipoles more than r²SCAN's do, so it probably exaggerates differences between layers. The slab's free faces can set its gap. The melt's height is fixed by an assumed volume for each oxide, which the added thickness mostly repeats.", "note": "This is one small glass. Its step scatters from glass to glass by 0.6 to 1.2 V, depending on the layer, so only the mean of many is a prediction. A state's shares are as our DFT code divides it among the atoms, and another division would give other shares.", "caution": "Some of these results are doubtful; see the notes after them.", "zero_of_the_shifts": "The blank only adds HfO₂ to HfO₂, which should shift nothing, yet its vacuum step lies 0.21 ± 0.05 V from that of the stack with no layer, for an unknown cause. So the zero of these shifts is unsure by about that much, and those from the blank were mostly more negative than the measured ones. This layer's mean shift is negative from the blank and positive from the stack with no layer, so the calculation doesn't show which way it moves a threshold.", "threshold_shift_of_all_cells_V": {"mean": -0.012, "standard_error": 0.068, "cells": 128, "mean_from_the_stack_with_no_layer": 0.201}, "r2SCAN": {"vacuum_step_hafnia_less_silica_eV": -0.487, "slab_gap_eV": 4.329, "highest_filled_state_shares": {"O": 0.95, "Si": 0.0, "Hf": 0.05, "Tm": 0.0}, "lowest_empty_state_shares": {"O": 0.44, "Si": 0.01, "Hf": 0.53, "Tm": 0.01}, "threshold_shift_V": -1.381, "largest_force_left_eV_per_angstrom": 0.054, "dopants": {"Tm": {"effective_coordination_number": 5.21, "oxygen_bond_angstrom": 2.193, "share_of_its_oxygens_on_Si": 0.25, "share_of_its_oxygens_on_Hf": 0.75}}, "Si_O_Si_bridges": 45, "oxygens_on_one_Si": 6, "O_O_bonds": 0}, "structure_from_the_learned_potentials": {"cell_angstrom": [10.5, 10.5, 28.0], "elements": "O O O O Si O O Si Si Si O O Si O O O O Si Si O O O O O Si Si O Si O O O O O Si Si Si O Si Si Si Si O O O O O O Si O O O O O O O O O O Si Si Si O O Si O O Si O O O Si O O O Hf O O Hf O O O Hf O O Hf O Hf Hf O O O O Hf Hf Hf O O O Hf Hf O O O O O O O Hf Hf Hf Hf O O Hf Hf O O O O Hf O O Hf Hf O Hf O Hf O O O Hf O O O O O O Hf O O O O O Tm Tm O Tm O Tm O O O O", "tags": "0100101111100111011011101001101010000000011100100110101000010000011011102121121212222122211211122112222222111111122211111211211212121212222212111111111111", "positions_angstrom": [[6.782, 2.084, 7.565], [9.67, 8.508, 10.599], [2.41, 1.189, 8.362], [6.141, 0.869, 5.325], [1.566, 6.203, 11.977], [6.708, 7.78, 6.594], [5.518, 7.026, 12.48], [10.047, 10.172, 13.584], [10.379, 5.282, 9.84], [7.13, 6.801, 12.25], [1.824, 2.258, 10.882], [4.824, 8.987, 5.446], [7.979, 6.825, 7.012], [5.167, 0.838, 15.087], [4.593, 6.021, 10.156], [1.037, 6.256, 10.443], [10.348, 5.186, 8.247], [0.259, 9.732, 10.725], [8.612, 7.471, 9.952], [9.706, 1.882, 7.968], [0.668, 9.997, 12.323], [8.242, 7.647, 13.092], [9.006, 5.95, 10.304], [5.014, 4.557, 7.762], [4.964, 10.35, 10.907], [10.426, 5.354, 6.632], [1.465, 5.712, 6.18], [0.947, 3.345, 11.702], [1.578, 9.311, 9.77], [2.702, 5.34, 8.457], [10.438, 3.854, 10.538], [10.083, 3.88, 6.075], [0.193, 2.764, 12.958], [9.359, 0.531, 8.802], [7.016, 2.098, 5.952], [4.957, 0.007, 6.053], [5.346, 5.989, 5.504], [6.513, 0.741, 8.422], [1.21, 9.049, 8.085], [5.143, 7.518, 6.113], [9.977, 2.309, 6.421], [7.204, 7.5, 10.745], [8.628, 0.008, 12.973], [1.886, 4.621, 12.242], [9.336, 6.486, 6.136], [7.905, 10.429, 8.44], [4.629, 8.754, 10.666], [2.366, 6.455, 7.33], [0.948, 1.643, 6.086], [5.244, 0.091, 12.493], [6.094, 0.627, 9.992], [7.331, 5.355, 7.201], [0.387, 6.681, 13.014], [8.602, 1.874, 5.612], [3.829, 3.332, 9.614], [1.222, 7.476, 7.876], [6.362, 3.542, 5.552], [3.753, 7.246, 6.976], [2.174, 0.802, 6.766], [4.42, 7.244, 11.295], [5.979, 4.816, 6.482], [10.334, 9.829, 8.361], [5.356, 10.391, 7.651], [4.13, 4.898, 9.078], [1.809, 9.721, 6.738], [2.941, 7.09, 11.996], [2.942, 1.943, 9.768], [3.577, 0.885, 5.946], [9.88, 0.603, 10.336], [3.662, 0.729, 10.56], [9.624, 7.296, 13.899], [8.545, 7.534, 8.331], [7.589, 5.518, 20.848], [0.843, 1.579, 17.008], [2.337, 6.637, 21.145], [2.362, 6.837, 19.033], [7.498, 5.289, 12.679], [9.339, 1.385, 21.146], [10.115, 8.749, 14.411], [7.587, 8.044, 20.656], [6.627, 2.699, 16.798], [4.087, 4.053, 22.245], [4.079, 2.796, 20.662], [5.837, 8.009, 22.608], [2.337, 1.388, 21.146], [6.004, 5.118, 15.332], [5.839, 6.635, 21.14], [4.086, 9.302, 22.243], [2.34, 5.203, 22.675], [4.031, 1.834, 17.03], [9.569, 4.011, 18.555], [0.584, 8.043, 20.659], [5.724, 5.655, 17.353], [2.615, 0.327, 17.258], [4.153, 3.042, 18.642], [5.84, 5.201, 22.668], [0.585, 2.794, 20.664], [5.684, 6.999, 18.912], [5.935, 0.778, 17.03], [5.838, 1.386, 21.145], [9.338, 2.758, 22.616], [2.335, 8.01, 22.614], [5.837, 10.45, 22.671], [2.338, 10.452, 22.672], [4.087, 0.271, 20.853], [7.587, 2.794, 20.661], [5.861, 1.629, 18.995], [9.676, 5.425, 16.999], [7.592, 3.279, 18.505], [0.796, 2.979, 18.52], [4.05, 8.174, 18.563], [5.772, 4.282, 18.882], [9.266, 3.721, 15.57], [0.587, 9.299, 22.244], [7.588, 9.298, 22.242], [9.338, 10.448, 22.673], [2.395, 4.187, 18.88], [2.227, 9.279, 18.438], [4.636, 9.843, 17.653], [9.457, 0.542, 16.792], [9.593, 6.67, 18.848], [7.588, 0.269, 20.854], [2.436, 5.625, 17.404], [7.677, 4.463, 14.484], [9.337, 8.007, 22.611], [0.507, 8.021, 18.514], [2.929, 2.502, 14.39], [7.589, 4.052, 22.241], [2.507, 10.186, 15.449], [9.336, 5.201, 22.67], [10.004, 9.442, 17.625], [0.588, 4.05, 22.248], [2.404, 1.624, 19.049], [5.836, 2.761, 22.613], [6.688, 2.829, 13.957], [0.588, 0.267, 20.853], [0.59, 5.516, 20.855], [2.336, 2.76, 22.618], [9.34, 6.635, 21.142], [4.079, 8.046, 20.659], [8.958, 1.57, 18.486], [4.087, 5.52, 20.854], [10.33, 0.741, 14.822], [3.991, 6.929, 16.961], [4.836, 3.134, 15.249], [3.414, 0.553, 13.854], [9.161, 6.26, 15.076], [0.72, 2.775, 14.944], [7.612, 0.183, 16.038], [6.91, 0.749, 13.781], [1.008, 4.248, 16.756], [4.069, 4.39, 16.952], [7.682, 5.176, 17.391], [0.825, 6.795, 16.896]]}, "structure_after_r2SCAN": {"cell_angstrom": [10.5, 10.5, 28.0], "elements": "O O O O Si O O Si Si Si O O Si O O O O Si Si O O O O O Si Si O Si O O O O O Si Si Si O Si Si Si Si O O O O O O Si O O O O O O O O O O Si Si Si O O Si O O Si O O O Si O O O Hf O O Hf O O O Hf O O Hf O Hf Hf O O O O Hf Hf Hf O O O Hf Hf O O O O O O O Hf Hf Hf Hf O O Hf Hf O O O O Hf O O Hf Hf O Hf O Hf O O O Hf O O O O O O Hf O O O O O Tm Tm O Tm O Tm O O O O", "tags": "0100101111100111011011101001101010000000011100100110101000010000011011102121121212222122211211122112222222111111122211111211211212121212222212111111111111", "positions_angstrom": [[6.782, 2.084, 7.565], [9.696, 8.489, 10.566], [2.41, 1.189, 8.362], [6.141, 0.869, 5.325], [1.556, 6.146, 11.918], [6.708, 7.78, 6.594], [5.488, 7.052, 12.434], [10.062, 9.986, 13.446], [10.352, 5.28, 9.828], [7.084, 6.748, 12.17], [1.79, 2.224, 10.818], [4.824, 8.987, 5.446], [7.979, 6.825, 7.012], [5.18, 0.61, 14.838], [4.616, 5.991, 10.151], [1.035, 6.237, 10.39], [10.348, 5.186, 8.247], [0.283, 9.711, 10.673], [8.61, 7.476, 9.946], [9.706, 1.882, 7.968], [0.76, 9.901, 12.258], [8.202, 7.529, 13.051], [8.99, 5.954, 10.304], [5.014, 4.557, 7.762], [4.94, 10.259, 10.8], [10.426, 5.354, 6.632], [1.465, 5.712, 6.18], [0.907, 3.301, 11.63], [1.611, 9.307, 9.731], [2.702, 5.34, 8.457], [10.404, 3.836, 10.481], [10.083, 3.88, 6.075], [0.103, 2.719, 12.845], [9.359, 0.531, 8.802], [7.016, 2.098, 5.952], [4.957, 0.007, 6.053], [5.346, 5.989, 5.504], [6.513, 0.741, 8.422], [1.21, 9.049, 8.085], [5.143, 7.518, 6.113], [9.977, 2.309, 6.421], [7.183, 7.52, 10.7], [8.684, -0.248, 12.726], [1.869, 4.562, 12.153], [9.336, 6.486, 6.136], [7.905, 10.429, 8.44], [4.55, 8.685, 10.5], [2.366, 6.455, 7.33], [0.948, 1.643, 6.086], [5.28, -0.157, 12.367], [6.072, 0.616, 9.971], [7.331, 5.355, 7.201], [0.358, 6.577, 12.931], [8.602, 1.874, 5.612], [3.829, 3.324, 9.607], [1.222, 7.476, 7.876], [6.362, 3.542, 5.552], [3.753, 7.246, 6.976], [2.174, 0.802, 6.766], [4.39, 7.222, 11.246], [5.979, 4.816, 6.482], [10.334, 9.829, 8.361], [5.356, 10.391, 7.651], [4.13, 4.898, 9.078], [1.809, 9.721, 6.738], [2.924, 7.044, 11.96], [2.948, 1.935, 9.757], [3.577, 0.885, 5.946], [9.909, 0.595, 10.325], [3.658, 0.717, 10.574], [9.592, 7.149, 13.824], [8.545, 7.534, 8.331], [7.632, 5.169, 20.577], [0.84, 1.254, 16.812], [2.38, 6.288, 20.874], [2.414, 6.517, 18.767], [7.406, 5.203, 12.483], [9.382, 1.036, 20.875], [10.11, 8.597, 14.328], [7.63, 7.695, 20.385], [6.616, 2.411, 16.542], [4.13, 3.704, 21.974], [4.122, 2.448, 20.391], [5.88, 7.66, 22.337], [2.38, 1.039, 20.875], [6.061, 4.854, 15.099], [5.882, 6.286, 20.869], [4.129, 8.953, 21.972], [2.383, 4.854, 22.404], [4.041, 1.541, 16.77], [9.607, 3.648, 18.292], [0.627, 7.694, 20.388], [5.776, 5.353, 17.126], [2.64, 0.028, 17.013], [4.203, 2.732, 18.383], [5.883, 4.852, 22.397], [0.628, 2.445, 20.393], [5.729, 6.712, 18.642], [5.939, 0.474, 16.768], [5.881, 1.037, 20.874], [9.381, 2.409, 22.345], [2.378, 7.661, 22.343], [5.88, 10.101, 22.4], [2.381, 10.103, 22.401], [4.13, -0.078, 20.582], [7.63, 2.444, 20.39], [5.882, 1.303, 18.723], [9.699, 5.121, 16.781], [7.617, 2.959, 18.257], [0.866, 2.684, 18.29], [4.078, 7.864, 18.295], [5.804, 3.975, 18.65], [9.276, 3.506, 15.346], [0.63, 8.95, 21.972], [7.631, 8.949, 21.97], [9.381, 10.099, 22.402], [2.454, 3.89, 18.63], [2.245, 8.953, 18.152], [4.642, 9.534, 17.368], [9.456, 0.21, 16.598], [9.646, 6.329, 18.603], [7.631, -0.08, 20.583], [2.486, 5.329, 17.141], [7.707, 4.234, 14.224], [9.38, 7.658, 22.34], [0.545, 7.699, 18.253], [2.93, 2.255, 14.158], [7.632, 3.703, 21.97], [2.469, 9.943, 15.193], [9.38, 4.852, 22.399], [9.97, 9.097, 17.422], [0.631, 3.701, 21.976], [2.454, 1.306, 18.788], [5.88, 2.412, 22.342], [6.738, 2.6, 13.689], [0.631, -0.082, 20.582], [0.633, 5.167, 20.583], [2.379, 2.412, 22.347], [9.383, 6.286, 20.87], [4.122, 7.697, 20.388], [8.902, 1.213, 18.242], [4.13, 5.171, 20.582], [10.268, 0.582, 14.637], [4.026, 6.635, 16.692], [4.878, 2.871, 15.004], [3.39, 0.303, 13.601], [9.128, 6.059, 14.933], [0.748, 2.526, 14.801], [7.623, -0.107, 15.779], [6.973, 0.504, 13.6], [1.056, 3.943, 16.526], [4.121, 4.091, 16.703], [7.717, 4.866, 17.192], [0.864, 6.492, 16.636]]}, "notes_on_the_results": {"known_limit": "Where our DFT code holds a lanthanide's 4f shell in the core, it uses pslibrary's PAW files with an added f projector. That projector was set by agreement with VASP, so a repeat in VASP isn't wholly independent. "}, "run_times": ["melt and quench of 2 cells with the learned potential PET-MAD, 64 runs (154 atoms): 1,906 to 5,126 s each on 4 vCPUs (AMD EPYC, Intel Xeon).", "r²SCAN relaxation in our DFT code, 128 runs (154 atoms): 114 to 823 s each on 16 vCPUs (AMD EPYC, Intel Xeon).", "HSE06 single point in our DFT code, 4 runs (154 atoms): 477 to 564 s each on 16 vCPUs (AMD EPYC)."]}